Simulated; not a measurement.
{"formula": "CoSb2O6", "space_group": "P4_2/mnm", "property": "band gap", "method": {"name": "HSE06, without phonons or spin–orbit coupling, but for the values that name the coupling", "program": "dft", "known_error": "In our tests on 44 magnetic insulators of 3d metals, HSE06 missed the measured gap, mostly an edge of absorption, by 0.7 eV on average, and was usually too wide."}, "notes": ["Whether the gap is direct is judged in the zone of the magnetic cell, which is twice as large as the crystal's primitive cell and folds its bands.", "That is with the moments along c, and is only an estimate, since a magnet's band edges may be other states in the two methods.", "The remaining notes are on the crystal's structure and ground state.", "r²SCAN+U can choose the wrong magnetic order, or give one to a crystal that really has none."], "values": {"band_gap_eV": 1.87, "gap_type": "direct", "least_direct_gap_eV": 1.87, "band_gap_with_spin_orbit_eV": 1.87, "sizes_of_the_largest_moments_within_atomic_spheres_μB": {"Co": 2.63}}, "measured": ["Measured: optical gap 1.82 eV (powder, UV-visible spectroscopy).", "Measured: ordered moment 3.3 μB (for Co, give or take 0.2, extrapolated to 0 K, by neutron diffraction).", "Measured: ordered moment 3.3 μB (powder, for Co, neutron diffraction)."], "structure": {"cell": {"a": 4.671, "c": 9.327}, "sites": [["Co", "2a", 0, 0, 0], ["Sb", "4e", 0, 0, 0.3322], ["O", "4f", 0.3105, 0.3105, 0], ["O", "8j", 0.3011, 0.3011, 0.3266]], "relaxed_in": "r²SCAN+U (U = 2.3 eV on Co)", "starting_structure": "a measured one from the Crystallography Open Database"}, "ground_state": {"method": "r²SCAN+U", "program": "dft", "energy_above_hull_meV_per_atom": 0, "band_gap_eV": 1.18, "band_gap_with_spin_orbit_eV": 1.18, "magnetic_order": "antiferromagnetic"}, "notes_on_the_results": {"notes": ["Spin–orbit coupling doesn't change the gap in r²SCAN+U on this structure, and so is taken not to change HSE06's."]}, "run_times": {"this_property": ["HSE06 single point (36 atoms, 45 k-points, spin-polarised): 9.3 min on 16 vCPUs (Intel Xeon)."]}}